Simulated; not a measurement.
{"formula": "Pd12Cu6Ga", "space_group": "R-3", "property": "electric field gradients and quadrupole couplings", "method": {"name": "r²SCAN", "program": "our DFT code", "known_error": "In our tests on 74 crystals, 83 quadrupole couplings of various elements lay typically 10% from the measured ones, and within 25% four times in five, though small ones can be far off."}, "notes": ["The gradients are for atoms at rest. Vzz is the tensor's principal value of largest size. A coupling is the size of eQVzz/h, for the isotope's tabulated quadrupole moment Q (Stone, IAEA, INDC(NDS)-0833, 2021). A site's number counts its element's sites in the structure's order."], "caution": "Some of these results are doubtful; see the notes after them.", "structure": {"cell": {"a": 11.741, "c": 6.624}, "sites": [["Pd", "18f", 0.0149, 0.1415, 0.666], ["Pd", "18f", 0.0682, 0.5605, 0.6708], ["Cu", "18f", 0.0347, 0.2813, 0.3318], ["Ga", "3a", 0, 0, 0]], "relaxed_in": "r²SCAN", "starting_structure": "a calculated one from the Alexandria database"}, "values": {"sites": {"Pd1": {"Vzz_1e21_V_per_m2": -2.26, "asymmetry": 0.45, "isotope": "105Pd", "quadrupole_coupling_size_MHz": 36.0, "highest_NQR_line_MHz": 10.4}, "Pd2": {"Vzz_1e21_V_per_m2": -1.53, "asymmetry": 0.81, "isotope": "105Pd", "quadrupole_coupling_size_MHz": 24.4, "highest_NQR_line_MHz": 6.65}, "Cu": {"Vzz_1e21_V_per_m2": -0.67, "asymmetry": 0.95, "Vzz_axis": "at 52° to its shortest bond (to Pd)", "isotope": "63Cu", "quadrupole_coupling_size_MHz": 3.57, "highest_NQR_line_MHz": 2.04}, "Ga": {"Vzz_1e21_V_per_m2": -0.03}}}, "ground_state": {"method": "r²SCAN", "program": "our DFT code", "energy_above_hull_meV_per_atom": 33, "magnetic_order": "none"}, "notes_on_the_results": {"notes": ["By Löwdin's projections, Cu's d orbitals hold 9.78 electrons, and dxy + dx²−y² − (dxz + dyz)/2 − dz² is 0.00, with z along the axis of Vzz. These counts move charge from anions to cations, so they compare only between sites with like neighbours, and to about 0.03 electron. A positive imbalance makes Vzz more positive, but uneven p orbitals, which aren't counted, often outweigh it.", "The gradient at Pd1 and Pd2 is what is left of large parts that cancel. In our repeats of gradients over 0.3 × 10²¹ V/m² that passed our other checks, our DFT code's and VASP's sizes differed by over a quarter at 3 of 36 sites of Pd and 12 of 55 of Pt.", "At Pd1, Pd2 and Ga, a coarser mesh of k-points may change the gradient by up to a quarter, or by 0.04 × 10²¹ V/m² where it is small.", "At Ga the asymmetry comes out as 0.00, and 69Ga's coupling and highest NQR line as 0.132 and 0.066 MHz. Only Vzz is given as a value, and it shows only that the gradient is near zero, since in a metal so small a one may be mostly the k-mesh's noise.", "Where the asymmetry is near 1, Vzz's sign and axis say little."]}, "run_times": {"this_property": ["Our DFT code, r²SCAN single point with electric field gradients, 2 runs (19 atoms): 41 s (392 k-points) and 85 s (864 k-points) on 16 vCPUs (Intel Xeon).", "Our DFT code, r²SCAN single point (19 atoms, 392 k-points): 42 s on 16 vCPUs (Intel Xeon).", "Together these used 45 vCPU-minutes."]}}